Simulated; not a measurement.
{"formula": "TlRu(HF2)F4", "space_group": "P1", "property": "orbital make-up of the electronic states", "method": {"name": "r²SCAN, with Löwdin's projections of the states", "program": "our DFT code", "known_error": "In our tests on 61 crystals, our DFT code and VASP agreed within 0.05 eV on a centre and 1 point on a share nine times in ten, but another choice of orbitals often changes a share by 10 to 60% of itself, and typically moves a centre by 0.1 eV, or by 0.3 for an early metal's d and 0.7 for a metal's p."}, "notes": ["Our DFT code projects the states on free atoms' orbitals, made orthogonal by Löwdin's method, and our own script averages over energy, so counts and shares are approximate.", "A shell's centre is the mean energy of the middle 80% of its filled states, over all its element's atoms, and its marks are the means around their 10% and 90% points. Its count includes its share of the bonds, so a formally empty shell has one too.", "What a shell has below the lowest energy that is counted, as in the 2s bands of N, O and F, is left out, so its count can be short.", "Energies are from the valence-band top, and states are counted down to −12 eV, or −17 for Tl 6s. A shell may have gaps between its marks, so its centre is a mean and needn't be a level. Weight in a distant band can pull a mark far out, and the centre too.", "The shares of the highest filled and the lowest empty state are means over any states that are degenerate with them. Those within 0.3 eV can differ, since a flatter band nearby can outweigh that state.", "The rest of the states lies in shells that aren't named, such as most elements' outer s, or in no orbital, as between the atoms. Most metals' empty p shells aren't projected on, so their neighbours' counts and shares take in part of that weight.", "These states are calculated without spin–orbit coupling, which would split Tl 6p.", "The remaining notes are on the crystal's structure and ground state.", "The magnetic orders were compared without spin–orbit coupling, which is strong on Ru, and can change which is lowest.", "r²SCAN can choose the wrong magnetic order, or give one to a crystal that really has none."], "caution": "The crystal's structure or ground state is in some doubt; see the notes after the results.", "values": {"filled_shells": {"Tl 6s": {"electrons_per_atom": 1.9, "centre_eV": -2.87, "lower_mark_eV": -5.6, "upper_mark_eV": -1.8}, "Tl 6p": {"electrons_per_atom": 0.3, "centre_eV": -4.46, "lower_mark_eV": -6.7, "upper_mark_eV": -1.6}, "Ru 4d": {"electrons_per_atom": 5.6, "centre_eV": -3.76, "lower_mark_eV": -7.1, "upper_mark_eV": -0.3}, "H 1s": {"electrons_per_atom": 0.3, "centre_eV": -9.55, "lower_mark_eV": -9.9, "upper_mark_eV": -7.4}, "F 2p": {"electrons_per_atom": 5.5, "centre_eV": -4.79, "lower_mark_eV": -7.3, "upper_mark_eV": -2.9}}, "shares_within_0.3_eV_of_the_valence_band_top_percent": {"Ru 4d": 70, "F 2p": 27, "Tl 6p": 1, "the rest": 1}, "shares_within_0.3_eV_of_the_conduction_band_bottom_percent": {"Ru 4d": 74, "F 2p": 24, "Tl 6p": 1, "the rest": 1}, "shares_of_the_highest_filled_state_percent": {"Ru 4d": 68, "F 2p": 29, "Tl 6s": 1, "the rest": 1}, "shares_of_the_lowest_empty_state_percent": {"Ru 4d": 75, "F 2p": 24, "Tl 6p": 1, "the rest": 1}}, "structure": {"cell": {"a": 5.034, "b": 5.39, "c": 5.799, "alpha": 80.77, "beta": 84.54, "gamma": 62.1}, "sites": [["Tl", "1a", 0, 0, 0], ["Ru", "1a", 0.5552, 0.6412, 0.5235], ["H", "1a", 0.5461, 0.1482, 0.5199], ["F", "1a", 0.142, 0.8609, 0.4746], ["F", "1a", 0.468, 0.4925, 0.8326], ["F", "1a", 0.5535, 0.9604, 0.6552], ["F", "1a", 0.55, 0.3243, 0.39], ["F", "1a", 0.631, 0.7946, 0.2121], ["F", "1a", 0.9624, 0.4222, 0.577]], "relaxed_in": "r²SCAN", "starting_structure": "a calculated one from the Alexandria database"}, "ground_state": {"method": "r²SCAN", "program": "our DFT code", "energy_above_hull_meV_per_atom": 22, "magnetic_order": "antiferromagnetic"}, "notes_on_the_results": {"notes": ["The remaining notes are on the crystal's structure and ground state.", "Without a U, the gap in r²SCAN of a compound with moments on an open d shell can be several times too narrow."]}, "run_times": {"this_property": ["Our DFT code, r²SCAN single point with density of states (18 atoms, 90 k-points, 660-point k-mesh for the density of states, spin-polarised): 1.9 min on 16 vCPUs (Intel Xeon)."]}}